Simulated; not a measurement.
{"film": "MoSi2", "face": "tetragonal MoSi₂(112)", "precursor": "Mo(CO)6", "co_reactants": ["SiH2I2"], "about": "A calculated cycle of thermal atomic layer deposition (ALD), in growth on one face of the film itself, so it says nothing of nucleation on another material. Its values are calculated, and use a measurement only where they say so. The precursor and the process may never have been tried, and volatility wasn't calculated. * marks an adsorbed species, (g) a gas and (s) a solid. Formulas show which atoms are joined, and no multiple bonds.", "caveat": "In rev-vdW-DF2's tests of this slab with Cl, CO and an adatom, a finer k-mesh than the energies' moved an energy of adsorption by up to 0.02 eV (1.8%), a wider cell (where the site was the same) by 0.03 eV (2.3%), and more held layers by 0.09 eV (7.4%), where the percentages are of those energies' mean size. Its outer atoms shift off their symmetric places, in patterns that lie within 0.02 eV a cell of one another. The film is taken to be this form of the crystal, though it may grow in another, or be amorphous.", "series": ["Thermal ALD on tetragonal MoSi₂(112) with SiH2I2, in which the metal's precursor changes", "Thermal ALD on tetragonal MoSi₂(112) from Mo(CO)6, in which the co-reactant changes", "Thermal ALD from Mo(CO)6 and SiH2I2, in which the film or its face changes"], "conditions": "Mo(CO)6 at 10 Pa for 2 s, then SiH2I2 at 100 Pa for 10 s, each followed by 5 s in vacuum.", "method": {"slab": "The slab was cut from the crystal at rev-vdW-DF2's lattice (a = 3.215, c = 7.867 Å), and is 8.3 Å thick, with its lowest 57% of atoms held and Si outermost. In rev-vdW-DF2 it had the lowest surface energy of 19 endings of 9 low-index faces that aren't polar, each in its smallest cell, at chemical potentials midway between those of the film's equilibria with its two neighbouring solids.", "dft": "Plane-wave PAW DFT in our DFT code. Each adsorbed fragment and each step was calculated alone on a slab about 11 to 14 Å wide. Learned potentials proposed poses and paths, and rev-vdW-DF2 gave the structures and the adsorbates' harmonic vibrations. r²SCAN+rVV10, optB88-vdW and RPBE are single points on those. optB88-vdW is close kin to rev-vdW-DF2, so their agreement shows little. RPBE has no dispersion, and can leave a molecule unbound on those structures, which acts as a false barrier to its landing, so its kinetics means little for bulky precursors.", "network": "The steps were listed by rule: the loss of each ligand, the scissions of small fragments, chosen transfers of H and of ligands, and the ways to volatile products. A step outside that list may be faster. A metal complex or silane that any of our cycles doses is taken only in the pose in which it lands, even where a step makes it on the face. Some have a form that is lower by 0.2 to about 2 eV, so such a step can be far too slow. No step here joins C* to C2*, which can matter. ", "rates": "Harmonic transition-state theory, on the adsorbates' own modes less a saddle's lowest, with those under 50 cm⁻¹ raised to that, and ideal gases with their full entropy. There's no tunnelling, and equivalent paths count once. Diffusion and a molecule's landing in its adsorbed state are assumed to have no barrier. An atom joins or leaves a solid, with no barrier, as a bare adatom. On a flat face a lone one usually lies well above the solid, so the last ligand may leave more easily at a real step or island. A metal atom can also do so with one of the face's O, as at a kink, and in a further run with one halogen. Either can give etching, which may or may not be real. Where DFT's layers of a compound film's own elements, or of Al or Zn, gather into islands, atoms also pass straight between those and the solids, which can speed etching as well as growth, though a step's values are a lone adatom's. Other atoms first have to leave theirs.", "simulation": "Our own mean-field rate equations, with 15 sites a nm² and nothing fitted to measurements, ran from the clean face for up to 100 cycles. Residues can go on building up for thousands, so even a growth that isn't marked as still changing may later fall, or stop. By-products never return, one with a metal, Si or B but no C or H leaves no faster than its vapour pressure in that functional allows (where it isn't also a reactant, and the calculated solids and 100 Pa of O2 can make it up; RPBE's is often many powers of ten above the others', and can give false etching), and the face keeps its structure. In a cycle, residues stay on top and block the face, and a solid that their chemical potentials favour is only noted. The precursor was also run by itself, on the steps that all its cycles on this face share, and once more with its metal's carbides, nitrides, oxides and phosphides free to grow and one atomic layer of the film within reach. Any carbon of its own can also become graphite, with no barrier, in a third such run, and in no other. In those three its own O, and its N except on a nitride, are crowded as its other fragments are. No other solid has a surface of its own, so the model can miss the growth of an oxide that ends a real window. The cycles ended sooner only where they repeated exactly, or were very slow to integrate. Any others are marked as still changing if their deposit varied by over 5% plus 0.005 atoms a nm² in the last 30, unless they swing. A swing's mean can depend on the time steps. The metal and each calculated compound of the film's two elements can grow, with no barrier to nucleation or to mixing, though a bare metal atom reaches a compound only through its pure solid, and one atomic layer of the earlier film can react in each cycle, or in the whole of a reactant's run by itself. Many windows rest on that depth. Si or B that nothing takes up stays adsorbed, so its dose limits itself by assumption. Bare foreign adatoms that are under 1e-20 a site name no solid, unless the face also holds islands of them, or bare carbon chains.", "crowding": "A fragment's binding weakens as in DFT's layers of it, or of one with the same two or more atoms other than H, and steeply beyond the densest, which a small cell can make too sharp for a large ligand. Any other, and NH3, is raised by the layer's spreading pressure times its van der Waals footprint, and if it's volatile by at most its binding. Any attraction in DFT's layers is left out, unless single atoms gather into islands. A gas with a calculated vapour pressure counts as volatile above 1e-4 Pa, a sharp switch that can itself start or stop the growth. Only this cycle's own layers lend their curves, so another cycle on this face may crowd the same fragment differently. A molecule that may lie on top of the layer takes almost no room, so one that evaporates slowly can pile up past a layer. A metal complex's saddle is raised as its reactants are, and any other by the mean of its two sides. There are no hydrogen bonds between unlike species, so NH3 and H2O are hindered too much. In 5678 of our rev-vdW-DF2 calculations of a fragment or a saddle in a layer of another, made after this rule was chosen, the mean rise was 0.52 eV, and 0.80 eV by this rule, whose mean error was 0.50 eV (77% of the rises' mean size). 40% of those layers were of O, CO, Cl or F, and 75% on pure metals. A full layer can jam, since a step's products need their whole size in it, which can give a false lack of growth. Growth can be very sensitive to those sizes: making one residue 7% smaller cut one cycle's a hundredfold, and giving fragments that differ only in H their own sizes, in place of one, moved some onsets by over 200 K, in several functionals alike. The model also assumes that H crowds only H, that bare metal atoms crowd only each other, that a co-reactant's own O, N, halogen, Si, B, Al or Zn species crowd only each other (but for O beside a halide or oxide precursor), and that all the rest crowd each other. In DFT's layers those groups do crowd each other. The assumption stands in for a real layer's defects and for reactions on top of it, so the groups' amounts can add up to more than a real face holds. One further run has a single group."}, "checks_against_measurements": ["This model missed our pass mark against published processes (70% of each outcome right, and temperatures within 50 K, better than guessing their median and 75% in order). So did an earlier version, whose cases guided its changes. It ran at its own doses, on flat faces, and is fitted to no case, but wasn't built blind to any. Growth counted, self-limited or not, at any temperature that the paper tried, unless one foreign solid stayed favoured. The figures are rev-vdW-DF2's. Its new cases are too few for a pass. Of 6 processes that grew the metal, it grew it in 3, but all of those are just old cases with one more dose. In 6 that grew an oxide or a nitride, it grew no metal, but nothing else either. For 7 precursors, its temperatures of decomposition were a mean 219 K from the published ones (42% of the absolute temperature; +162 K with its sign), or 120 K (23%; +40 K) if their carbon can become graphite, against 85 K for guessing their median. Many of the published ones are only upper bounds, and one is disputed. On the old cases, which are no test of the changes, it grew the metal in 19 of the 24 that did (RPBE in 4, and rev-vdW-DF2 in 2 if every adsorbate crowds every other), and wrongly in 3 of the 11 that didn't. It was off by 78 K (16%; +58 K) in 18 lowest reported temperatures of growth, against 47 K for guessing, and by 267 K (50%; +255 K) in 8 of decomposition, or 126 K (24%; +37 K) with graphite, against 86 K. Temperatures outside 50 to 650 °C count as those ends, and without graphite 9 of the 15 precursors didn't decompose below 650 °C. Most of the processes that grew the metal burn the ligands of Ru, Rh or Ir, and none confirms the model's growth from a chloride, or of a silicide or an aluminide.", "Against the tabulated enthalpies of 26 whole reactions of 12 precursors (halides, carbonyls and RuO₄), for each molecule of precursor, the mean absolute error was 1.57 eV (47% of the mean size) in rev-vdW-DF2, 1.59 (47%) in r²SCAN+rVV10, 1.94 (57%) in optB88-vdW and 1.76 (52%) in RPBE. Every one was too far uphill in every method, so the methods' spread doesn't show this error. VASP repeated three of them in all but RPBE, and was a further 0.05 to 0.36 eV uphill (2% to 13% of the error). In rev-vdW-DF2, 93 differences between them of over 0.3 eV (5.1 on average) were 15% off, and 95% had the right sign. So rev-vdW-DF2 missed our pass mark (0.5 eV and 15%). For 3 that burn two precursors' ligands, the mean absolute error was 5.53 eV (8.9% of the mean size) in rev-vdW-DF2, 4.46 (7.1%) in r²SCAN+rVV10, 5.67 (9.1%) in optB88-vdW and 4.88 (7.8%) in RPBE. So rev-vdW-DF2 missed our pass mark (the same).", "Against 15 barriers of small molecules on Ru, Rh, Ir and NiAl, derived from measurements (three are those of functionals that match molecular beams, one of them RPBE), the mean absolute error was 0.41 eV (46% of the mean size) in rev-vdW-DF2, 0.50 (55%) in r²SCAN+rVV10, 0.35 (39%) in optB88-vdW and 0.16 (18%) in RPBE. On average rev-vdW-DF2 put the 7 from the gas 0.56 eV (77%) too low, the 5 splittings on the surface 0.29 eV (31%) too low and the 3 recombinations 0.28 eV (22%) too high. In rev-vdW-DF2, 29 differences between them of over 0.2 eV (0.87 on average) were 58% off, and 86% had the right sign. So rev-vdW-DF2 missed our pass mark (0.2 eV and 25%, with differences under 50% off and 85% right in sign). RPBE met it. Trends between faces are barely tested. No measured case had a halogen, a precursor or a large ligand, or was on Mo or a silicide.", "Against 9 binding energies of H, O and small molecules on Ru, Rh and Ir, derived from measurements, the mean absolute error was 0.33 eV (29% of the mean size) in rev-vdW-DF2, 0.49 (43%) in r²SCAN+rVV10, 0.33 (29%) in optB88-vdW and 0.29 (25%) in RPBE. In rev-vdW-DF2, all of them were too strong. RPBE's error is mostly that of NH₃ and two alkanes, which it binds too weakly or not at all. In rev-vdW-DF2, 7 differences between them of over 0.2 eV (0.61 on average) were 25% off, and 100% had the right sign. So rev-vdW-DF2 missed our pass mark (0.2 eV and 25%, with differences under 50% off and 85% right in sign). Trends between faces are barely tested. No measured case had a halogen, a precursor or a large ligand, or was on Mo or a compound."], "this_network": {"fragments": 61, "steps": {"with a saddle": 85, "with no saddle on their lowest proposed path": 2, "with an estimated top": 1}, "layers": 15}, "how_steps_are_given": "Each functional's list is the reaction energy and the barrier (electronic, in eV), and log10 of the rate constant per second at 200, 300 and 400 °C. All are for the bare face, and count from reactants that lie apart, so crowding changes them. A rate is the constant times each reactant's coverage, and a landing's is for one site at its dose's pressure. The bonds and the prefactor are rev-vdW-DF2's, and the prefactor goes with the electronic barrier at 300 °C. The lists of fastest steps rank only scissions, chosen transfers and desorption, and not additions or most other reverse steps, which may be faster.", "cycle": {"simulation": "rev-vdW-DF2's at 400 °C", "outcome": "no growth of MoSi2", "route": "A closed route for one unit of film, which doesn't run at any useful rate. It's pieced together from the commonest steps in any of that simulation's cycles, with a preference for taking up a co-reactant and for ordinary by-products.", "net": {"reaction": "Mo(CO)6(g) + 2 SiH2I2(g) → MoSi2(s) + 6 CO(g) + 4 HI(g)", "electronic energy, and free energy at 200, 300 and 400 °C with each gas at 1 bar, in eV": {"rev-vdW-DF2": [5.94, 0.99, 0.07, -0.85], "r²SCAN+rVV10": [6.23, 1.28, 0.36, -0.56], "optB88-vdW": [6.42, 1.48, 0.55, -0.37], "RPBE": [5.6, 0.66, -0.27, -1.19]}, "agreement": "The functionals disagree on the sign at 300 °C, where they differ by up to 0.82 eV, or 262% of its mean size.", "by_other_methods": {"about": "Enthalpy at 298 K, partly from measurement. The gases and the solid's free atoms are in each method, in Gaussians, with rev-vdW-DF2's vibrations. The atoms condense by their elements' measured enthalpies of sublimation (CRC Handbook, 2000), and a compound forms from its elements in rev-vdW-DF2. It has no spin–orbit coupling, whose lowering of a heavy atom would put deposition further downhill. No rate or simulation uses it. Against the tabulated enthalpies of 12 reductions of gaseous halides and oxides by H₂, the mean absolute error was 0.46 eV (20% of the mean size) in ωB97M-V, 0.55 (23%) in ωB97M(2) and 0.35 (15%) in CCSD(T). So ωB97M-V missed our pass mark (0.5 eV and 15%). On the 26 reactions by which the slabs' methods were checked, the mean absolute error was 0.72 eV (21% of the mean size) in ωB97M-V, 0.85 (25%) in ωB97M(2) and 0.32 (9.4%) in CCSD(T). On the 3 that burn ligands, the mean absolute error was 1.68 eV (2.7% of the mean size) in ωB97M-V, 1.68 (2.7%) in ωB97M(2) and 0.32 (2.1%) in CCSD(T) (on the 1 that gave a value). No scored case had Rh or Ir.", "enthalpy_at_25_°C_eV": {"CCSD(T)": 3.15, "ωB97M-V": 2.97, "ωB97M(2)": 3.86}}}, "doses": [{"dose": "Mo(CO)6", "sum": "Mo(CO)6(g) + 2 Si* → MoSi2(s) + 6 CO(g)", "steps": [{"step": "Mo(CO)6(g) → Mo(CO)6*", "rev-vdW-DF2": [-0.54, 0.0, 3.7, 2.8, 2.3], "r²SCAN+rVV10": [-0.63, 0.0, 3.7, 3.6, 3.0], "optB88-vdW": [-0.64, 0.0, 3.7, 3.7, 3.0], "RPBE": [1.01, 1.01, -12.8, -10.8, -9.3]}, {"step": "Mo(CO)6* → Mo(CO)5* + CO*", "rev-vdW-DF2": [-0.49, 0.68, 5.1, 6.4, 7.3], "r²SCAN+rVV10": [-0.49, 0.76, 4.2, 5.6, 6.6], "optB88-vdW": [-0.44, 0.71, 4.8, 6.1, 7.0], "RPBE": [-0.6, 0.82, 3.6, 5.1, 6.2], "bonds_at_the_saddle": "Mo–C 3.10 Å", "log10_prefactor": 12.4}, {"step": "Mo(CO)5* → Mo(CO)4* + CO*", "rev-vdW-DF2": [-0.43, 0.38, 8.2, 8.8, 9.3], "r²SCAN+rVV10": [-0.39, 0.44, 7.5, 8.3, 8.8], "optB88-vdW": [-0.17, 0.47, 7.2, 8.0, 8.6], "RPBE": [0.12, 0.63, 5.5, 6.6, 7.4], "bonds_at_the_saddle": "Mo–C 2.65 Å", "log10_prefactor": 12.2}, {"step": "Mo(CO)4* → Mo(CO)3* + CO*", "rev-vdW-DF2": [-0.26, 3.1, 4.9, 6.3], "r²SCAN+rVV10": [-0.17, 1.06, 2.2, 4.2, 5.6], "optB88-vdW": [-0.29, 0.94, 3.5, 5.3, 6.5], "RPBE": [-0.5, 0.75, 5.5, 7.0, 8.0], "bonds_at_the_saddle": "Mo–C 2.63 Å", "log10_prefactor": 13.5}, {"step": "Mo(CO)3* → Mo(CO)2* + CO*", "rev-vdW-DF2": [0.52, 0.72, 5.3, 6.6, 7.5], "r²SCAN+rVV10": [0.61, 0.8, 4.5, 5.9, 6.9], "optB88-vdW": [0.5, 0.75, 5.0, 6.3, 7.3], "RPBE": [0.52, 0.84, 4.0, 5.5, 6.6], "bonds_at_the_saddle": "Mo–C 2.31 Å", "log10_prefactor": 12.9}, {"step": "Mo(CO)2* → Mo(CO)* + CO*", "rev-vdW-DF2": [1.2, 1.56, -3.9, -1.0, 1.0], "r²SCAN+rVV10": [1.31, 1.6, -4.3, -1.3, 0.8], "optB88-vdW": [1.2, 1.56, -3.8, -1.0, 1.1], "RPBE": [1.25, 1.51, -3.3, -0.5, 1.4], "bonds_at_the_saddle": "Mo–C 2.86 Å", "log10_prefactor": 12.8}, {"step": "Mo(CO)* → Mo* + CO*", "rev-vdW-DF2": [1.21, 1.21, -0.3, 1.9, 3.4], "r²SCAN+rVV10": [1.37, 1.37, -2.0, 0.7, 2.5], "optB88-vdW": [1.21, 1.21, -0.4, 1.7, 3.2], "RPBE": [1.33, 1.35, -2.2, 0.3, 2.0], "bonds_at_the_saddle": "Mo–C 2.63 Å", "log10_prefactor": 12.6}, {"step": "CO* → CO(g)", "times": "6", "rev-vdW-DF2": [0.76, 0.76, 8.5, 9.8, 10.6], "r²SCAN+rVV10": [0.72, 0.72, 9.0, 10.2, 11.0], "optB88-vdW": [0.73, 0.73, 8.8, 10.0, 10.8], "RPBE": [0.32, 0.32, 13.0, 13.1, 13.1], "log10_prefactor": 16.5}, {"step": "Mo* → Mo(s)", "reaction_energy_eV": {"rev-vdW-DF2": -0.7, "r²SCAN+rVV10": -0.64, "optB88-vdW": -0.71, "RPBE": -0.48}}, {"step": "5/3 Mo(s) + Si* → 1/3 Mo5Si3(s)", "times": "3/5", "reaction_energy_eV": {"rev-vdW-DF2": -1.03, "r²SCAN+rVV10": -1.2, "RPBE": -1.04}}, {"step": "1/7 Mo5Si3(s) + Si* → 5/7 MoSi2(s)", "times": "7/5", "reaction_energy_eV": {"rev-vdW-DF2": -0.59, "r²SCAN+rVV10": -0.69, "optB88-vdW": -0.53, "RPBE": -0.58}}]}, {"dose": "SiH2I2", "sum": "2 SiH2I2(g) → 4 HI(g) + 2 Si*", "steps": [{"step": "SiH2I2(g) → SiH2I2*", "times": "2", "rev-vdW-DF2": [-0.64, 0.0, 4.7, 4.6, 4.6], "r²SCAN+rVV10": [-0.65, 0.0, 4.7, 4.6, 4.6], "optB88-vdW": [-0.71, 0.0, 4.7, 4.6, 4.6], "RPBE": [0.17, 0.17, -1.6, -1.0, -0.6]}, {"step": "SiH2I2* → SiHI2* + H*", "times": "2", "rev-vdW-DF2": [-1.22, 0.23, 10.7, 11.0, 11.2], "r²SCAN+rVV10": [-1.36, 0.29, 10.0, 10.4, 10.7], "optB88-vdW": [-1.23, 0.26, 10.3, 10.7, 11.0], "RPBE": [-1.18, 0.32, 9.7, 10.2, 10.5], "bonds_at_the_saddle": "Si–H 1.58 Å", "log10_prefactor": 13.0}, {"step": "SiHI2* → SiHI* + I*", "times": "2", "rev-vdW-DF2": [-0.49, 0.01, 12.3, 12.3, 12.3], "r²SCAN+rVV10": [-0.57, 0.09, 11.4, 11.5, 11.7], "optB88-vdW": [-0.42, 0.15, 10.8, 11.0, 11.2], "RPBE": [-0.45, 0.17, 10.5, 10.8, 11.0], "bonds_at_the_saddle": "Si–I 2.75 Å", "log10_prefactor": 12.3}, {"step": "SiHI* → SiI* + H*", "times": "2", "rev-vdW-DF2": [-0.18, 0.56, 7.3, 8.3, 9.0], "r²SCAN+rVV10": [-0.2, 0.64, 6.5, 7.6, 8.4], "optB88-vdW": [-0.1, 0.61, 6.8, 7.9, 8.6], "RPBE": [-0.25, 0.59, 7.0, 8.1, 8.8], "bonds_at_the_saddle": "Si–H 2.00 Å", "log10_prefactor": 13.3}, {"step": "SiI* + H* → HI* + Si*", "times": "4", "note": "Its top isn't a converged saddle, but is held where a learned potential's was.", "rev-vdW-DF2": [1.23, 1.25, 0.4, 2.6, 4.2], "r²SCAN+rVV10": [1.45, 1.49, -2.2, 0.5, 2.3], "optB88-vdW": [1.24, 1.3, -0.1, 2.2, 3.8], "RPBE": [1.25, 1.4, -1.3, 1.2, 3.0], "log10_prefactor": 13.6}, {"step": "Si* + I* → SiI*", "times": "2", "rev-vdW-DF2": [0.55, 0.62, 5.3, 6.4, 7.2], "r²SCAN+rVV10": [0.53, 0.64, 5.0, 6.2, 7.1], "optB88-vdW": [0.57, 0.58, 5.7, 6.8, 7.5], "RPBE": [0.57, 0.69, 4.6, 5.8, 6.7], "bonds_at_the_saddle": "Si–I 2.60 Å", "log10_prefactor": 11.9}, {"step": "HI* → HI(g)", "times": "4", "rev-vdW-DF2": [0.33, 0.33, 11.5, 11.9, 12.2], "r²SCAN+rVV10": [0.34, 0.34, 11.4, 11.8, 12.2], "optB88-vdW": [0.37, 0.37, 11.0, 11.6, 11.9], "RPBE": [-0.06, 0.0, 13.0, 13.1, 13.1], "log10_prefactor": 14.8}]}]}, "competing_reactions": {"fastest_steps_of_each_reactant_and_ligand": {"Mo(CO)6*": [{"step": "Mo(CO)6* → Mo(CO)6(g)", "rev-vdW-DF2": [0.54, 0.54, 13.0, 13.1, 13.1], "r²SCAN+rVV10": [0.63, 0.63, 12.0, 13.1, 13.1], "optB88-vdW": [0.64, 0.64, 11.9, 13.0, 13.1], "RPBE": [-1.01, 0.0, 13.0, 13.1, 13.1], "log10_prefactor": 17.8}, {"step": "Mo(CO)6* → Mo(CO)5* + CO*", "values": "as above"}], "SiH2I2*": [{"step": "SiH2I2* → SiH2I2(g)", "rev-vdW-DF2": [0.64, 0.64, 10.6, 11.6, 12.3], "r²SCAN+rVV10": [0.65, 0.65, 10.5, 11.5, 12.2], "optB88-vdW": [0.71, 0.71, 9.9, 11.0, 11.7], "RPBE": [-0.17, 0.0, 13.0, 13.1, 13.1], "log10_prefactor": 17.2}, {"step": "SiH2I2* → SiHI2* + H*", "values": "as above"}, {"step": "SiH2I2* → SiH2I* + I*", "rev-vdW-DF2": [-1.33, 0.18, 10.6, 10.9, 11.1], "r²SCAN+rVV10": [-1.47, 0.22, 10.2, 10.5, 10.8], "optB88-vdW": [-1.35, 0.23, 10.1, 10.5, 10.7], "RPBE": [-1.36, 0.19, 10.5, 10.8, 11.0], "bonds_at_the_saddle": "Si–I 2.63 Å", "log10_prefactor": 12.5}], "CO*": [{"step": "CO* → CO(g)", "values": "as above"}, {"step": "CO* → C* + O*", "rev-vdW-DF2": [-0.61, 0.77, 4.2, 5.6, 6.5], "r²SCAN+rVV10": [-0.75, 0.64, 5.6, 6.7, 7.5], "optB88-vdW": [-0.7, 0.74, 4.6, 5.9, 6.8], "RPBE": [-0.28, 1.02, 1.6, 3.4, 4.6], "bonds_at_the_saddle": "C–O 1.83 Å", "log10_prefactor": 12.4}]}, "the_precursor_alone": {"about": "One dose and purge of the precursor on the clean face at 400 °C, in rev-vdW-DF2's simulation.", "gases_given_off_less_taken_up_per_nm2": {"CO(g)": 0.045, "Mo(CO)6(g)": -0.0076}, "left_on_each_nm2": {}, "one_of_its_routes": "3/7 MoSi2(s) + Mo(CO)6(g) → 2/7 Mo5Si3(s) + 6 CO(g)", "steps": [{"step": "Mo(CO)6(g) → Mo(CO)6*", "values": "as above"}, {"step": "Mo(CO)6* → Mo(CO)5* + CO*", "values": "as above"}, {"step": "Mo(CO)5* → Mo(CO)4* + CO*", "values": "as above"}, {"step": "Mo(CO)4* → Mo(CO)3* + CO*", "values": "as above"}, {"step": "Mo(CO)3* → Mo(CO)2* + CO*", "values": "as above"}, {"step": "Mo(CO)2* → Mo(CO)* + CO*", "values": "as above"}, {"step": "Mo(CO)* → Mo* + CO*", "values": "as above"}, {"step": "CO* → CO(g)", "times": "6", "values": "as above"}, {"step": "Mo* → Mo(s)", "values": "as above"}, {"step": "5/7 MoSi2(s) → 1/7 Mo5Si3(s) + Si*", "times": "2", "reaction_energy_eV": {"rev-vdW-DF2": 0.59, "r²SCAN+rVV10": 0.69, "optB88-vdW": 0.53, "RPBE": 0.58}}, {"step": "1/2 Mo(s) + Si* → 1/2 MoSi2(s)", "times": "2", "reaction_energy_eV": {"rev-vdW-DF2": -0.72, "r²SCAN+rVV10": -0.85, "optB88-vdW": -0.66, "RPBE": -0.72}}]}, "by_thermodynamics": {"about": "Each reactant's most favourable overall reaction by itself or with the film, whatever its rate, among the calculated solids and this network's gases, by rev-vdW-DF2's free energy at 300 °C.", "Mo(CO)6": {"reaction": "8/3 MoSi2(s) + Mo(CO)6(g) → 3 SiO2(s) + 11/3 MoC(s) + 7/3 SiC(s)", "electronic energy, and free energy at 200, 300 and 400 °C with each gas at 1 bar, in eV": {"rev-vdW-DF2": [-16.04, -13.98, -13.54, -13.11], "r²SCAN+rVV10": [-17.69, -15.62, -15.19, -14.76], "optB88-vdW": [-17.06, -15.0, -14.56, -14.13], "RPBE": [-11.24, -9.18, -8.74, -8.31]}, "agreement": "The functionals agree on the sign at 300 °C, where they differ by up to 6.45 eV, or 50% of its mean size."}, "SiH2I2": {"reaction": "SiH2I2(g) → 1/2 Si(s) + 1/2 SiI4(g) + H2(g)", "electronic energy, and free energy at 200, 300 and 400 °C with each gas at 1 bar, in eV": {"rev-vdW-DF2": [-0.11, -0.29, -0.32, -0.35], "r²SCAN+rVV10": [-0.06, -0.24, -0.27, -0.3], "optB88-vdW": [-0.1, -0.27, -0.3, -0.34], "RPBE": [0.06, -0.11, -0.14, -0.17]}, "agreement": "The functionals agree on the sign at 300 °C, where they differ by up to 0.18 eV, or 70% of its mean size."}}, "decomposition_in_the_gas": {"method": "Single points in Gaussian bases in our DFT code, on PBE0-D3(BJ) structures, for the single steps that a search with the learned potential OrbMol-v2 found likeliest. Saddles have transition-state theory's rates, and bonds that break without one a ceiling, from rejoining at every collision. The rates are for 10 Pa of the vapour in 100 Pa of N2, and are forward ones alone, so less is lost where the products rejoin. Surfaces, chains and routes of several steps aren't counted, and can be far faster. Against 5 measured rates of silanes' and aluminium alkyls' eliminations at high pressure, the rates were off by a mean factor of 18.1 in ωB97M-V, 19.8 in PBE0-D3(BJ) and 86.0 in r²SCAN-D4. As free-energy barriers, in ωB97M-V, 8 differences between them of over 0.2 eV (0.68 on average) were 29% off, and 100% had the right sign. So ωB97M-V missed our pass mark (tenfold, with differences under 50% off and 85% right in sign). No transition metal's rate was checked, nor the slowing at low pressure. These rates aren't in the simulation.", "Mo(CO)6": {"fastest_at_400_°C": "Mo(CO)6 → Mo(CO)5 + CO", "log10 of a ceiling on the calculated channels' forward rate per second at 200, 300 and 400 °C": {"ωB97M-V": [1.6, 4.4, 5.6], "PBE0-D3(BJ)": [0.0, 3.2, 5.1], "r²SCAN-D4": [0.0, 3.2, 5.1], "ωB97M(2)": [0.3, 3.5, 5.2], "CCSD(T)": [1.2, 4.1, 5.5]}}, "SiH2I2": {"fastest_at_400_°C": "SiH2I2 → SiHI + HI", "log10 of the calculated channels' forward rate per second at 200, 300 and 400 °C": {"ωB97M-V": [-13.2, -8.7, -5.7], "PBE0-D3(BJ)": [-14.2, -9.5, -6.2], "r²SCAN-D4": [-14.1, -9.3, -6.1], "ωB97M(2)": [-13.8, -9.3, -6.1], "CCSD(T)": [-13.5, -9.0, -5.8]}}}}, "simulated_growth": {"about": "Simulated every 25 °C. Growth is the metal's atoms a nm² in the last cycle, and counts from 0.15. It's unlimited, as in chemical vapour deposition, if it's over 30 or if a dose of the precursor by itself still deposits over a quarter as much after 200 to 1,900 s of it, on the shared steps, which lack any traps or routes that this cycle's add. That deposit may then still be changing, by tenfold or more. What one reactant deposits otherwise is named at about that share, and etching is a net loss of the metal. Such rates assume an endless supply of gas. Self-limited growth needn't be saturated, since the cycle may clear the residues that stop a reactant by itself. A window is where growth is self-limited, the metal's share of the deposit is within 9 at.% of the film's, the precursor doesn't go on depositing with its residues, and no foreign solid is named. One is named only if it's favoured at the end of every dose (in unlimited growth, of the precursor's), among the elements and the incomplete set of compounds, nearly all binary, that were calculated. The face also has to hold over one atom a nm² of each of its foreign elements, even if only in whole ligands, so a solid may be favoured within a window too. Of several, the one that gains most for each of its atoms is named, though another may be more stable. All four functionals put every checked deposition from a halide, a carbonyl or RuO4 too far uphill, by about half of its enthalpy's mean size, so a lack of growth, or etching, may be false even where they agree.", "doubt": "The precursor's carbon has no sink in the model's main runs, so any that stays shuts the face, and limits the growth by assumption. A lack of deposition by the precursor alone, or a window's upper end, is therefore no sign that it's stable. In the other limit, if its carbon can also become graphite with no barrier, which may be too easy, the precursor alone still stops up to 650 °C in rev-vdW-DF2. Other residues, or fragments that don't reach bare C, can still shut the face, so that is no sign of stability either. Near or below the simulated amounts of Si*, DFT's layers rebuild the face or react, so their saturation is unsure, and a real face may go on reacting.", "rev-vdW-DF2": {"outcomes": {"50 to 650 °C": "no growth of MoSi2"}, "°C": [100, 150, 200, 250, 300, 350, 400], "Mo in a cycle": [0, 0, 0, 0, 0, 0.0057, 0.0076], "Si in a cycle": [0, 0, 0, 0.0056, 0.0084, 0.011, 0.015], "Mo from the precursor alone, with no sink for its carbon": [0, 0, 0, 0.005, 0.005, 0.0057, 0.0076], "Mo from the precursor alone, if its residues can form solids, and its carbon graphite, with no barrier": [0, 0, 0, 0.005, 0.005, 0.0057, 0.0076], "C left in broken ligands by its first dose": [0, 0, 0, 0, 0, 0, 0], "at_400_°C_where_the_cycles_give_no_growth": {"left_on_each_nm2": {"Si*": 15, "H*": 0.059}, "most_limiting_step": "Mo(CO)6* → Mo(CO)5* + CO*, in the dose and purge of Mo(CO)6. Its barrier on the bare face is 0.68 eV. Made ten times faster both ways, it raises the growth a few cycles later from 0.0076 to 0.075, the most of 22 tried that pile up no residue. Over the last 20 of 200 more cycles the mean growth is 0.075 with that haste, and 0.0076 without."}}, "r²SCAN+rVV10": {"outcomes": {"50 to 650 °C": "no growth of MoSi2"}, "°C": [100, 150, 200, 250, 300, 350, 400], "Mo in a cycle": [0, 0, 0, 0, 0, 0.0063, 0.0083], "Si in a cycle": [0, 0, 0, 0.0059, 0.0093, 0.013, 0.017], "Mo from the precursor alone, with no sink for its carbon": [0, 0, 0, 0, 0.0079, 0.0063, 0.0083], "Mo from the precursor alone, if its residues can form solids, and its carbon graphite, with no barrier": [0, 0, 0, 0, 0.0079, 0.0063, 0.0083], "C left in broken ligands by its first dose": [0, 0, 0, 0, 0, 0, 0], "at_400_°C_where_the_cycles_give_no_growth": {"left_on_each_nm2": {"Si*": 17, "H*": 0.27}, "most_limiting_step": "Mo(CO)6* → Mo(CO)5* + CO*, in the dose and purge of Mo(CO)6. Its barrier on the bare face is 0.76 eV. Made ten times faster both ways, it raises the growth a few cycles later from 0.0083 to 0.082, the most of 21 tried that pile up no residue. Over the last 20 of 200 more cycles the mean growth is 0.079 with that haste, and 0.0082 without."}}, "optB88-vdW": {"outcomes": {"50 to 125 °C": "no growth of MoSi2", "150 to 200 °C": "no growth of MoSi2, with solid SiC favoured", "225 to 650 °C": "no growth of MoSi2"}, "°C": [100, 150, 200, 250, 300, 350, 400], "Mo in a cycle": [0, 0, 0, 0.012, 0.017, 0.021, 0.025], "Si in a cycle": [0, 0, 0, 0.023, 0.035, 0.043, 0.051], "Mo from the precursor alone, with no sink for its carbon": [0, 0, 0, 0.016, 0.02, 0.021, 0.025], "Mo from the precursor alone, if its residues can form solids, and its carbon graphite, with no barrier": [0, 0, 0, 0.016, 0.02, 0.021, 0.025], "C left in broken ligands by its first dose": [0, 0, 0, 0, 0, 0, 0], "at_400_°C_where_the_cycles_give_no_growth": {"left_on_each_nm2": {"Si*": 15, "H*": 0.23}, "most_limiting_step": "Mo(CO)6* → Mo(CO)5* + CO*, in the dose and purge of Mo(CO)6. Its barrier on the bare face is 0.71 eV. Made ten times faster both ways, it raises the growth a few cycles later from 0.025 to 0.25, the most of 22 tried that pile up no residue. Over the last 20 of 200 more cycles the mean growth is 0.24 with that haste, and 0.025 without."}}, "RPBE": {"outcomes": {"50 to 650 °C": "no growth of MoSi2"}, "°C": [100, 150, 200, 250, 300, 350, 400], "Mo in a cycle": [0, 0, 0, 0, 0, 0, 0], "Si in a cycle": [0, 0, 0, 0, 0, 0, 0], "Mo from the precursor alone, with no sink for its carbon": [0, 0, 0, 0, 0, 0, 0], "Mo from the precursor alone, if its residues can form solids, and its carbon graphite, with no barrier": [0, 0, 0, 0, 0, 0, 0], "C left in broken ligands by its first dose": [0, 0, 0, 0, 0, 0, 0], "at_400_°C_where_the_cycles_give_no_growth": {"left_on_each_nm2": {"Si*": 2.6, "I*": 0.61, "H*": 0.096}}}, "rev-vdW-DF2, if every adsorbate crowds every other": {"50 to 650 °C": "no growth of MoSi2"}, "rev-vdW-DF2, if a metal atom can join or leave the film with one halogen, as at a kink": {"50 to 650 °C": "no growth of MoSi2"}}, "one_simulated_cycle": {"about": "Cycle 100 of rev-vdW-DF2's simulation at 400 °C, on each nm². Only the largest amounts are given.", "doses": [{"dose": "Mo(CO)6", "gases_given_off_less_taken_up": {"CO(g)": 0.045, "H2(g)": 0.013, "Mo(CO)6(g)": -0.0076}, "left_after_its_purge": {"Si*": 15}, "change_in_solids": {}}, {"dose": "SiH2I2", "gases_given_off_less_taken_up": {"SiH2I2(g)": -0.2, "SiI2(g)": 0.19, "H2(g)": 0.17, "HI(g)": 0.031}, "left_after_its_purge": {"Si*": 15, "H*": 0.059}, "change_in_solids": {}}]}, "simulated_window_up_to_400_°C": {"rev-vdW-DF2": "none", "r²SCAN+rVV10": "none", "optB88-vdW": "none", "RPBE": "none", "agreement": "No functional has one.", "rev-vdW-DF2, if every adsorbate crowds every other": "none", "rev-vdW-DF2, if a metal atom can join or leave the film with one halogen, as at a kink": "none"}}